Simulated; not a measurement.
{"formula": "Y2WO6", "space_group": "P2/c", "property": "dielectric response", "method": {"name": "r²SCAN perturbation theory, at 0 K", "program": "dft", "known_error": "In our tests against measurements, in r²SCAN, electronic permittivities under 5, in transition metals' compounds, were typically 10% off (4 crystals), and static ones under 20 were 4% off (85, mostly measured at room temperature)."}, "notes": ["The indices and the reflectance, at normal incidence, hold well below the gap and above the vibrations, and the polarisability is by Clausius and Mossotti's relation. A single permittivity is a mean over directions, and the single index and the reflectance follow from the mean electronic permittivity. The principal indices are listed lowest first, and the birefringence is their spread.", "Tensors have x along a and y in the plane of a and b, and a Born tensor is that of the atom at its site's listed position, with a row for each direction of the field. An element's sites are numbered in the structure's order.", "The listed frequencies are harmonic, at Γ and transverse, with each degenerate set given once. Stability away from Γ wasn't calculated.", "The values leave out spin–orbit coupling.", "The remaining notes are on the crystal's structure and ground state.", "In a wide-gap oxide of Ti, V, Nb, Ta, Mo or W, the gap in r²SCAN is typically 0 to 15% below the measured edge of absorption, by our tests."], "structure": {"cell": {"a": 7.621, "b": 5.339, "c": 11.363, "beta": 104.46}, "sites": [["Y", "2e", 0, 0.182, 0.25], ["Y", "2f", 0.5, 0.2374, 0.25], ["Y", "4g", 0.2984, 0.3113, 0.9222], ["W", "4g", 0.221, 0.2469, 0.613], ["O", "4g", 0.0095, 0.1419, 0.8883], ["O", "4g", 0.1346, 0.348, 0.4525], ["O", "4g", 0.2103, 0.4872, 0.2281], ["O", "4g", 0.2848, 0.037, 0.7711], ["O", "4g", 0.3516, 0.0208, 0.0702], ["O", "4g", 0.4369, 0.4627, 0.6036]], "relaxed_in": "r²SCAN", "starting_structure": "a calculated one from the Materials Project"}, "values": {"static_permittivity": 19.9, "electronic_permittivity": 4.48, "ionic_permittivity": 15.4, "refractive_index": 2.12, "principal_refractive_indices": [2.076, 2.101, 2.174], "birefringence": 0.098, "reflectance_below_the_gap": 0.128, "electronic_polarisability_Å3_per_formula_unit": 14.4, "static_permittivity_tensor": [[21.3, 0, -5.7], [0, 16.3, 0], [-5.7, 0, 22.1]], "electronic_permittivity_tensor": [[4.48, 0, -0.2], [0, 4.42, 0], [-0.2, 0, 4.55]], "born_charges_e": [{"site": "Y1", "mean": 4.26, "tensor": [[3.9, 0, -0.55], [0, 4.63, 0], [-0.54, 0, 4.25]]}, {"site": "Y2", "mean": 3.92, "tensor": [[3.71, 0, 1.1], [0, 4.83, 0], [0.79, 0, 3.22]]}, {"site": "Y3", "mean": 4.16, "tensor": [[4.3, 0.66, -0.49], [-0.09, 3.71, 0.04], [-0.39, 0.5, 4.47]]}, {"site": "W", "mean": 6.52, "tensor": [[6.76, 0.44, -0.66], [0.15, 5.9, -0.09], [-0.64, -0.14, 6.9]]}, {"site": "O1", "mean": -2.36, "tensor": [[-3.98, 0.59, 0.12], [0.74, -1.6, -0.34], [0.07, -0.44, -1.5]]}, {"site": "O2", "mean": -2.38, "tensor": [[-1.41, -0.35, -0.18], [-0.34, -1.77, 0.81], [-0.1, 0.75, -3.97]]}, {"site": "O3", "mean": -2.51, "tensor": [[-1.92, -0.47, 0.43], [-0.49, -2.94, 0.91], [0.41, 0.93, -2.66]]}, {"site": "O4", "mean": -2.51, "tensor": [[-2.15, 0.29, 0.09], [0.2, -2.45, 0.16], [0.16, 0.36, -2.93]]}, {"site": "O5", "mean": -2.41, "tensor": [[-2.0, -1.12, 0.27], [-1.2, -3.18, 0.69], [0.33, 0.71, -2.03]]}, {"site": "O6", "mean": -2.61, "tensor": [[-3.4, -0.66, 0.17], [-0.54, -2.4, -0.06], [0.03, -0.13, -2.02]]}], "infrared_active_frequencies_cm-1": [95, 96, 134, 143, 144, 156, 166, 170, 172, 182, 187, 197, 203, 208, 225, 236, 244, 255, 266, 280, 285, 286, 295, 303, 316, 324, 324, 352, 378, 397, 401, 404, 411, 454, 462, 474, 484, 521, 524, 550, 561, 576, 590, 592, 622, 643, 683, 725, 777, 835, 836], "permittivity_that_each_adds": [0.56, 0.04, 1.06, 0.01, 0.01, 0.43, 0.12, 1.69, 0.25, 0.45, 0.06, 1.84, 0.44, 0.32, 0.28, 0.4, 0.03, 0.13, 0.31, 0.08, 0.16, 0.08, 1.0, 0.06, 0.08, 0.09, 0.44, 1.86, 0.04, 0.52, 0.48, 0.42, 0.09, 0.15, 0.0, 0.31, 0.11, 0.03, 0.08, 0.08, 0.25, 0.0, 0.13, 0.1, 0.1, 0.07, 0.03, 0.15, 0.0, 0.03, 0.0], "other_optical_frequencies_cm-1": [78, 79, 103, 105, 118, 127, 140, 141, 144, 153, 168, 174, 179, 191, 200, 215, 223, 239, 239, 252, 268, 273, 280, 289, 296, 308, 336, 342, 360, 363, 372, 397, 423, 428, 443, 445, 458, 467, 498, 501, 520, 520, 549, 561, 591, 593, 620, 639, 664, 668, 691, 707, 833, 833], "highest_polar_longitudinal_frequency_cm-1": 857}, "ground_state": {"method": "r²SCAN", "program": "dft", "energy_above_hull_meV_per_atom": 0, "magnetic_order": "none"}, "notes_on_the_results": {"notes": ["Of the 15.4 that the ions add to the mean permittivity, 1.86 comes from the vibration at 352 cm⁻¹ (kinetic energy 82% O), 1.84 from that at 197 cm⁻¹ (58% Y and 35% O) and 1.69 from that at 170 cm⁻¹ (53% Y, 32% O and 15% W). The lowest vibration that adds 0.1 or more is at 95 cm⁻¹ (42% Y, 41% W and 17% O), and adds 0.56. The polar vibrations' mean frequency, weighted by what each adds and taken over inverse squares, is 205 cm⁻¹.", "The lowest optical vibration's kinetic energy is 50% W, 38% Y and 13% O, and the highest one's 98% O.", "The structure's symmetry forbids piezoelectricity."]}, "run_times": {"this_property": ["r²SCAN DFPT Γ-point phonons, permittivity and Born charges with their ground state (36 atoms, 18 k-points, 6×6×6 k-mesh for the field's response in a reduced basis): 14 min on 16 vCPUs (AMD EPYC)."]}}